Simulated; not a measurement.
{"formula": "RbBa2PtO4", "space_group": "I4/mmm", "property": "electric field gradients and quadrupole couplings", "method": {"name": "r²SCAN", "program": "dft", "known_error": "In our tests on 74 crystals, none a known magnet or with a U, 83 quadrupole couplings lay typically 10% from the measured ones, but small ones can be far off, and in four salts with nearly degenerate d orbitals Fe's Mössbauer splittings were mostly 1.6 to 3 times too large."}, "notes": ["The gradients are for atoms at rest. Vzz is the tensor's principal value of largest size. A coupling is the size of eQVzz/h, for the isotope's tabulated quadrupole moment Q (Stone, IAEA, INDC(NDS)-0833, 2021).", "Spin–orbit coupling is left out, which can move the gradients at and beside Pt. In our tests it moved some heavy elements' by next to nothing, and Bi's in Bi₂Se₃ by over half.", "The gradients are those of the magnetic state, whose order, uneven filling of the orbitals or slight distortion can give a site a gradient or an asymmetry that the structure's symmetry forbids. Where it makes a site's atoms differ, the largest is given. An NQR line leaves out the hyperfine field of that order, which would split it.", "The remaining notes are on the crystal's structure and ground state.", "The magnetic orders were compared without spin–orbit coupling, which is strong on Pt, and can change which is lowest.", "r²SCAN can choose the wrong magnetic order, or give one to a crystal that really has none."], "caution": "The crystal's structure or ground state is in some doubt; see the notes after the results.", "structure": {"cell": {"a": 6.409, "c": 7.131}, "sites": [["Rb", "2a", 0, 0, 0], ["Ba", "4d", 0, 0.5, 0.25], ["Pt", "2b", 0, 0, 0.5], ["O", "8h", 0.2826, 0.2826, 0]], "relaxed_in": "r²SCAN", "starting_structure": "a calculated one from the Alexandria database"}, "values": {"sites": {"Rb": {"Vzz_1e21_V_per_m2": 13.7, "asymmetry": 0.0, "Vzz_axis": "along c", "isotope": "87Rb", "quadrupole_coupling_size_MHz": 44.3, "highest_NQR_line_MHz": 22.1}, "Ba": {"Vzz_1e21_V_per_m2": 4.68, "asymmetry": 0.0, "isotope": "137Ba", "quadrupole_coupling_size_MHz": 26.7, "highest_NQR_line_MHz": 13.4}, "Pt": {"Vzz_1e21_V_per_m2": null}, "O": {"Vzz_1e21_V_per_m2": 7.05, "asymmetry": 0.62, "isotope": "17O", "quadrupole_coupling_size_MHz": 4.37, "highest_NQR_line_MHz": 1.23}}}, "ground_state": {"method": "r²SCAN", "program": "dft", "energy_above_hull_meV_per_atom": 41, "magnetic_order": "antiferromagnetic"}, "notes_on_the_results": {"notes": ["In 10²¹ V/m², Vzz comes out as −9.17 (asymmetry 0.00) at Pt. That isn't given as a value, since it's what is left of large parts that cancel, on which our codes have disagreed.", "The remaining notes are on the crystal's structure and ground state.", "Without a U, the gap in r²SCAN of a compound with moments on an open d shell can be several times too narrow.", "Spin–orbit coupling takes the ground state's largest spin moment from 0.41 to 0.25 μB."]}, "run_times": {"this_property": ["r²SCAN single point with electric field gradients (16 atoms, 360 k-points, spin-polarised): 17 s on 16 vCPUs (Intel Xeon)."]}}